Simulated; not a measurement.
{"formula": "Pb2CuO(PO4)(SO4)", "space_group": "P2_1/m", "property": "point defect", "of": {"defect": "O vacancy", "site": ["O", "2e", 0.1126, 0.25, 0.5826]}, "method": {"name": "r²SCAN supercell at one k-point, searched from several starting structures in PBEsol, corrected for its size, and set against HSE06's band edges", "program": "VASP 6.6.1, with our DFT code for the band edges and the permittivity, and pydefect 0.10.1 for the correction", "known_error": "Seven anion vacancies' levels were 0.6 eV from measured ones on average; formation energies were 0.5 eV off for Schottky and Frenkel pairs, nearly all in halides, and a like calculation of neutral oxygen vacancies was 0.8 eV off."}, "notes": ["The remaining notes are on the crystal's structure and ground state.", "r²SCAN binds monovalent Cu in oxides too weakly against divalent Cu and the metal, by about 0.1 eV for each Cu atom in our test against measurement. So it makes Cu₂O unstable against CuO and Cu, though the real one is stable.", "r²SCAN puts Cu's and Ag's filled d levels too high, so such a compound's gap is typically 0.8 to 1.5 eV too narrow, and can close."], "caution": "Some of these results are doubtful; see the notes after them.", "structure": {"cell": {"a": 8.331, "b": 5.616, "c": 8.432, "beta": 111.32}, "sites": [["Pb", "2e", 0.2702, 0.25, 0.3775], ["Pb", "2e", 0.7079, 0.25, 0.239], ["Cu", "2a", 0, 0, 0], ["P", "2e", 0.9839, 0.25, 0.6704], ["S", "2e", 0.5489, 0.25, 0.8117], ["O", "2e", 0.1126, 0.25, 0.5826], ["O", "2e", 0.1421, 0.25, 0.0716], ["O", "2e", 0.4493, 0.25, 0.9242], ["O", "2e", 0.7353, 0.25, 0.9111], ["O", "2e", 0.7948, 0.25, 0.5505], ["O", "4f", 0.0145, 0.0197, 0.7841], ["O", "4f", 0.4979, 0.5344, 0.3013]], "relaxed_in": "r²SCAN", "starting_structure": "a calculated one from the Materials Project"}, "values": {"host_band_gap_eV": 2.35, "stable_charges": [2, 1], "further_charges_may_be_stable": true, "transition_levels": [{"charges": "+2/+1", "above_valence_band_eV": null, "below_conduction_band_eV": null}], "formation_energy_with_fermi_level_at_valence_band_top_eV": {"+2": -1.06, "+1": null}, "formation_energy_with_fermi_level_in_mid_gap_eV": 1.29, "growth_for_these_energies": {"chemical_potentials_from_elements_at_0_K_eV": {"O": 0.0}, "in_equilibrium_with": ["the phases into which the crystal would decompose, in its place"]}, "unpaired_electrons": {"+2": 0, "+1": 1}}, "ground_state": {"method": "r²SCAN", "program": "our DFT code", "energy_above_hull_meV_per_atom": 29, "magnetic_order": "none"}, "notes_on_the_results": {"notes": ["Charges from +2 to 0 were calculated, in a supercell of 56 atoms whose images lie 9.5 Å apart. There, at one mean-value k-point, away from Γ, VASP relaxed eight defect structures with PBEsol, and then, with r²SCAN, the best at each charge that the defect held. A relaxation stops, often at its first step in the second functional, once it is predicted to gain under 4 meV more in the first or 8 meV in the second, and that gain is counted. One that runs out of steps may have up to 50 meV left. The size correction (after Kumagai and Oba) uses a static permittivity taken as 17 to 88 by axis. In our DFT code's perturbation theory with r²SCAN a polar vibration is too near zero in frequency to fix the permittivity, and that vibration is taken as real and very soft. Of two sites it is on the one that is lowest at a charge of +2, by 0.30 eV in PBEsol. Its other charges were started only there, and on another site its levels may differ. Of the seven sites that O has, only three were calculated.", "Aligned by the mean electrostatic potential, HSE06's valence-band top lies 0.96 eV below r²SCAN's, and its conduction-band bottom 0.43 eV above r²SCAN's, whose gap is 0.96 eV with the supercell's settings. These values leave out spin–orbit coupling, which hardly changes the ground state's gap. Unless it is said below, a deep level stays put while those edges move, so its depth changes by that edge's shift.", "It isn't known whether the defect can turn negative.", "At a charge of +2, its nearest P (at first 1.51 Å away) moves about 0.9 Å outwards. At a charge of +1 the defect has the localised electron. 26% of its orbital is on one Cu, with 22% on another Cu and 27% in all on three O, up to 4.5 Å away. The first Cu's 5 bonds to O, of 1.80 to 2.35 Å, change by between −0.03 and +0.08 Å.", "By these energies the crystal can't form from O₂ at 1000 K and 1 bar (−1.10 eV for O), so, of the growths that its competing phases allow, the one that needs the least of that gas is taken, whether or not it is the best. These energies put the crystal 28 meV per atom above its competing phases of other formulas, which is within the functional's error, so it is taken as level with them, which narrows the chemical potentials' range or fixes them.", "The following capture's numbers are only for information, and aren't settled, since the energy of one of its two charges isn't. At a charge of +1 the defect can capture a hole from the valence-band top, which frees 1.52 eV. The atoms then move, by 3.9 amu^½ Å in mass-weighted distance, and give 0.47 eV to phonons, so the emission peaks at 1.05 eV. Of that relaxation, 0.28 eV is the correction for the cell's size, mostly for the ions' polarisation beyond it. The motion and its forces are only those within the cell. By the forces that set off that motion, the phonons' mean energy is 64 meV, and so the Huang–Rhys factor is 7.3. That makes the band 0.41 eV wide at half its height in the cold, and 0.45 eV at 300 K. The two states' parabolas cross 0.59 eV up, which is the classical barrier to capture without light. Any error in HSE06's gap passes into these energies.", "It didn't settle on every site, so a lower one may have been missed. Not every starting structure settled in the search for a distortion that traps an electron at a charge of +2, so a lower state at a charge of +1 may have been missed.", "These further numbers aren't settled. By r²SCAN's own states, at +2, +1 and 0, without the trapped one, (+1/0) lies 0.16 eV inside the conduction band. A carrier in a wide orbital is counted from its band edge there, and moves with it from r²SCAN to HSE06. The energy of so spread an electron depends on the cell. At its one k-point, the perfect crystal's lowest empty level lies 0.00 eV above the conduction-band bottom.", "At a charge of +1 the electron is loosely trapped. In our tests such ones came out up to 1.1 eV deeper than in HSE06, so that charge's energy and levels aren't settled. Whether a charge more negative than +1 is stable isn't known, since that turns on an energy that this method can't give.", "These numbers aren't settled, and are only for information. With the Fermi level at the valence-band top, the formation energy came out at 0.47 eV at a charge of +1 and 2.78 eV or less at 0. A bound isn't a run's energy, but that of the next charge with a weakly bound carrier added. A localised carrier's energy is from an orbital of the distorted cell without it, and moves with its band edge from r²SCAN to HSE06. Counted from the valence-band top, the runs put the level (+2/+1) at 1.52 eV.", "With the Fermi level less than 0.53 eV above the valence-band top its energy is below zero, so it would form until it had pushed the Fermi level back."]}, "run_times": {"this_property": ["Our DFT code, r²SCAN single point (28 atoms, 32 k-points): 11 s on 4 vCPUs (AMD EPYC).", "Our DFT code, r²SCAN single point (28 atoms, 120 k-points): 7 s on 16 vCPUs (AMD EPYC).", "Our DFT code, HSE06 single point with band energies (28 atoms, 48 k-points, bands at 3 k-points): 4.6 min on 16 vCPUs (AMD EPYC).", "Our DFT code, r²SCAN single point with band energies (28 atoms, 48 k-points, bands at 4 k-points): 6 s on 16 vCPUs (AMD EPYC).", "Our DFT code, r²SCAN DFPT Γ-point phonons, permittivity and Born charges with their ground state (28 atoms, 72 k-points, further k-points of its own for the field's response): 2.3 min on 16 vCPUs (AMD EPYC).", "Our DFT code, r²SCAN DFPT Γ-point phonons with their ground state (28 atoms, 252 k-points): 22 min on 16 vCPUs (Intel Xeon).", "pydefect, finite-size charge corrections, 16 runs: 2 to 4 s each on 4 vCPUs, summing to 43 s.", "Its runs, timed or not, include those on the perfect crystal, and any on an element, but not those behind its hull of competing phases."]}}